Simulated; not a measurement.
{"material": "amorphous Ge₄₅Ti₄₀Si₁₅ oxide", "family": "optical oxide films and glasses", "design": {"base": "Ge", "second": "Si", "second_percent": 15, "third": "Ti", "third_percent": 40, "fourth": null, "fourth_percent": 0}, "nominal_atomic_percent": {"Ge": 15.0, "O": 66.67, "Si": 5.0, "Ti": 13.33}, "method": "The learned potential PET-MAD-S 1.6 cooled 6 melts of about 100 atoms (starting temperature 3200 to 3800 K) at 71 to 85 K/ps, with its pressure corrected to DFT's, to 45% of their starting temperature, and then to 300 K in a few ps. r²SCAN+rVV10 then relaxed each glass's atoms and volume at 0 K. Springs kept the hot anions from pairing. So fast a quench leaves more disorder than a real glass has, and the composition may really crystallise or unmix. VASP then calculated the cells in r²SCAN+rVV10 at one k-point, without spin. A cell counts as relaxed if no force is over 0.15 eV/Å. A learned potential proposes how the ions follow a strain or a field, and directions in which it slides are pinned. That can leave one cell's modulus a fifth too high. The moduli are Voigt's averages, an upper bound. Neighbours are counted within 1.32 times the cation's usual distance to its three nearest anions, and their means are over the cations. The mean bond length averages each kind of bond's median. The formation energy is from the elements' crystals and molecules, whose runs had their own cutoff and k-meshes, with no correction. The electrons' responses are plain r²SCAN's. The spectrum is of independent electrons on a finer mesh, with the empty bands raised by HSE06's shift. Tauc's line is fitted where α is 30,000 to 200,000 per cm, and no gap is given where it ends well below the cells' lowest transitions. The index is at 633 nm, from ε∞ in a finite field, with that spectrum's dispersion.", "check_against_measurements": {"summary": "Against measurements on dense films and bulk glasses of oxides and oxynitrides, this method's mean error, and its root-mean-square error in a change, were: density 1% low and 5% (45 cases); Young's modulus 18% low and 21% (29 cases); index 1% high and 3% (34 cases); dielectric constant κ 3% low and 37% (76 cases); Tauc gap 13% low and 23% (31 cases, and 1 with no value). Over amorphous materials of all sorts, they were 1% high and 2% for 50 bond lengths, and 1% high and 13% for 53 coordination numbers. No formation energy or thermal conductivity was compared.", "properties": {"density": {"bar": "met", "least_change_taken_as_resolved": "12%"}, "Young's modulus": {"bar": "missed, with an error in a change of 21% (23% among films), against a bar of 11% and 64% for predicting no change", "least_change_taken_as_resolved": "26%"}, "refractive index": {"bar": "missed, with an error in a change of 4.1% among films, against a bar of 3.5% and 19% for predicting no change", "least_change_taken_as_resolved": "7%"}, "dielectric constant κ": {"bar": "missed, with an error in a change of 37% (45% among films), against a bar of 15% and 90% for predicting no change", "least_change_taken_as_resolved": "57%"}, "Tauc gap": {"bar": "missed, with an error in a change of 23%, against a bar of 9% and 39% for predicting no change", "least_change_taken_as_resolved": "26%"}, "mean bond length": {"bar": "missed, with an error in a change of 2.7% among films, against a bar of 2% and 22% for predicting no change", "least_change_taken_as_resolved": "4%"}, "mean coordination number": {"bar": "missed, with an error in a change of 13% (15% among films), against a bar of 10% and 69% for predicting no change", "least_change_taken_as_resolved": "17%"}}}, "density_g_per_cm3": {"mean": 3.556, "standard_error": 0.047, "cells": 6}, "youngs_modulus_gpa": {"mean": 65.542, "standard_error": 4.789, "cells": 5}, "refractive_index": {"mean": 1.854, "standard_error": 0.02, "cells": 4}, "static_dielectric_constant": {"mean": 9.799, "standard_error": 0.627, "cells": 4}, "tauc_gap_ev": {"mean": 4.541, "standard_error": 0.063, "cells": 4}, "mean_coordination": {"mean": 4.49, "standard_error": 0.052, "cells": 6}, "mean_bond_length_angstrom": {"mean": 1.789, "standard_error": 0.007, "cells": 6}, "formation_energy_ev_per_atom": {"mean": -2.51, "standard_error": 0.007, "cells": 6}, "reuss_lower_bound_on_youngs_modulus_gpa": 60.122, "neighbours": {"Ge": {"O": {"number": 4.144, "median_distance_angstrom": 1.754}}, "O": {"Ge": {"number": 0.932, "median_distance_angstrom": 1.754}, "Si": {"number": 0.3, "median_distance_angstrom": 1.626}, "Ti": {"number": 1.012, "median_distance_angstrom": 1.869}}, "Si": {"O": {"number": 4.0, "median_distance_angstrom": 1.626}}, "Ti": {"O": {"number": 5.062, "median_distance_angstrom": 1.869}}}, "spectrum": {"note": "Near and below the gap it includes the defect states that so fast a quench leaves.", "photon_energy_ev": [3.5, 4.0, 4.5, 5.0, 5.5, 6.0, 6.5, 7.0, 7.5], "epsilon_2": [0.0, 0.0, 0.018, 0.423, 1.638, 2.714, 3.07, 3.041, 3.12]}, "notes_on_the_results": {"remarks": ["Cell 4 gave no elastic constants. They came out unstable, which this method's noise can cause.", "HSE06's highest filled and lowest empty levels at Γ, which may be a defect's, lie 4.46, 4.61, 4.24, 4.38 eV apart in the cells. It puts the six levels on each side of the gap 1.27 eV further apart, on average, than r²SCAN does.", "Tauc's line is fitted to the cells' mean r²SCAN spectrum of independent electrons, raised by that much, where α is 30,000 to 200,000 cm⁻¹. α first reaches 10,000 cm⁻¹ at 4.70 eV and 100,000 cm⁻¹ at 5.25 eV.", "The cells' own indices are 1.804, 1.838, 1.888, 1.885, and those cells' mean density is 3.531 g/cm³."]}, "run_times": ["melt and quench on the learned potential PET-MAD-S 1.6 (with VASP's single points, to correct its pressure), 6 runs (99 to 102 atoms): 8,168 to 12,811 s each on 4 vCPUs (AMD EPYC).", "r²SCAN+rVV10 relaxation in VASP, 6 runs (99 to 102 atoms): 688 to 2,841 s each on 16 vCPUs (AMD EPYC, Intel Xeon).", "r²SCAN response to a field in VASP, 4 runs (99 to 102 atoms): 2,881 to 4,097 s each on 16 vCPUs (AMD EPYC).", "r²SCAN+rVV10 force constants in VASP, 4 runs (99 to 102 atoms): 1,503 to 1,816 s each on 16 vCPUs (AMD EPYC).", "r²SCAN+rVV10 elastic constants in VASP, 5 runs (99 to 102 atoms): 1,656 to 3,212 s each on 16 vCPUs (AMD EPYC).", "HSE06 levels in VASP, 4 runs (99 to 102 atoms): 315 to 1,572 s each on 16 vCPUs (AMD EPYC).", "r²SCAN optical spectrum in VASP, 4 runs (99 to 102 atoms): 547 to 1,484 s each on 16 vCPUs (AMD EPYC, Intel Xeon).", "r²SCAN+rVV10 elastic constants in VASP, with no result: 3,276 s on 16 vCPUs (AMD EPYC)."]}